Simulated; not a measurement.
{"formula": "Ta5CrRu4", "space_group": "P4/mmm", "property": "magnetic moments under pressure", "method": {"name": "r²SCAN, from cells of slightly less and more volume with the shape and atoms relaxed, at 0 K", "program": "dft", "known_error": "In our tests of r²SCAN on three strongly magnetic metals, the net moment's fall with pressure was within 12% of the measured one in two of them, but three times too small in YFe₂, and in 29 crystals whose d ln m/d ln V was 1 or more, another meta-GGA found no magnetic order in half, and typically differed by a factor of two in the rest."}, "notes": ["The values leave out spin–orbit coupling.", "The remaining notes are on the crystal's structure and ground state.", "r²SCAN puts the magnetic metals Cr, Fe and Co too low in energy beside many of their compounds, so one that has been made can seem unstable, most of all where that element is among its competing phases."], "caution": "The crystal's structure or ground state is in some doubt; see the notes after the results.", "values": {"log_moment_slope_with_log_volume": -2.94, "hydrostatic_bulk_modulus_GPa": 256}, "structure": {"cell": {"a": 3.087, "c": 16.303}, "sites": [["Ta", "1a", 0, 0, 0], ["Ta", "2g", 0, 0, 0.206], ["Ta", "2g", 0, 0, 0.4086], ["Cr", "1d", 0.5, 0.5, 0.5], ["Ru", "2h", 0.5, 0.5, 0.1134], ["Ru", "2h", 0.5, 0.5, 0.3056]], "relaxed_in": "r²SCAN", "starting_structure": "a calculated one from the Alexandria database"}, "ground_state": {"method": "r²SCAN", "program": "dft", "energy_above_hull_meV_per_atom": 44, "magnetic_order": "ferromagnetic", "kind_of_order_is_decided_in_this_method": false}, "notes_on_the_results": {"notes": ["With 2% less and more volume (steps of 0.02 in ln V), and the shape and atoms relaxed, in the same magnetic order, the pressure changes by +5.35 and −4.90 GPa, which is a bulk modulus of 256 GPa. Each 1% of volume changes a by 0.31% and c by 0.39%.", "The integral of the spin density's size, which is 0.07 μB per atom, changes by +5.36% when squeezed and by −6.41% when stretched, so d ln m/d ln V is −2.94. The net moment changes by +0.039 and −0.045 μB per formula unit.", "The remaining notes are on the crystal's structure and ground state.", "The magnetic order is undecided, since the lowest states are too close to rank with confidence. DFT often gives a metal weak moments that the real one lacks, so this one's may not be real."]}, "run_times": {"this_property": ["r²SCAN relaxation in a fixed cell, 7 runs (10 atoms, 576 k-points, spin-polarised): from 15 s (2 steps) to 68 s (5 steps) on 16 vCPUs, summing to 4.2 min."]}}